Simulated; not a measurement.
{"formula": "MgNiIrZn", "space_group": "F-43m", "property": "optical response and colour of a metal", "method": {"name": "r²SCAN", "program": "dft", "known_error": "In our tests on 21 metals, its reflectance near 633 nm missed the measured one by 4 percentage points in the median, but by 19 to 28 in copper, TiN and AuAl₂, and in an earlier test by 38 in VN."}, "notes": ["The spectrum is that of independent particles, without local fields or spin–orbit coupling. The free electrons' damping isn't calculated, but taken as 0.1 eV. The transitions between bands are smeared by 0.1 eV, and their lifetimes, which would smooth peaks and dips, are left out.", "A reflectance is a flat surface's at normal incidence, and the colour is that of its mirror reflection in daylight. They and ε are means over polarisations. The film is free-standing and has that mean ε, and the sunlight is AM1.5G. The sphere is far smaller than the wavelength, and a value for a range is a mean over photon energy.", "The lowest plasmon is taken as the first energy at which ε₁ rises through zero with an ε₂ under 2, or under 5 if that zero is sharp. The strongest peak of energy loss can lie far higher. Over 8 eV ε₁ often grazes zero, so the plasmon can be many eV wide, and another zero could have counted. Its energy hasn't been tested against measurement."], "structure": {"cell": {"a": 5.975}, "sites": [["Mg", "4a", 0, 0, 0], ["Ni", "4c", 0.25, 0.25, 0.25], ["Ir", "4d", 0.75, 0.75, 0.75], ["Zn", "4b", 0.5, 0.5, 0.5]], "relaxed_in": "r²SCAN", "starting_structure": "a calculated one from the Alexandria database"}, "values": {"unscreened_plasma_energy_of_free_electrons_eV": 5.83, "lowest_plasmon_eV": 15.86, "interband_onset_eV": null, "reflectance_percent": {"450 nm": 57, "550 nm": 59, "633 nm": 62, "650 nm": 63}, "permittivity_at_633_nm": {"ε1": -8.2, "ε2": 18}, "interband_ε2": {"0.5 eV": 26, "0.75 eV": 36, "1 eV": 38, "1.25 eV": 29, "1.5 eV": 22, "2 eV": 17, "3 eV": 8.8, "5 eV": 7.7}, "plasmonic_quality_−ε1/ε2_at_633_nm": 0.44, "colour_CIELAB": {"L*": 81, "a*": 2, "b*": 3, "C*": 3}, "sunlight_absorbed_by_an_opaque_piece_percent": 36, "daylight_through_a_10_nm_film_percent": 27, "absorption_of_a_small_sphere_in_water_um2_per_um3": {"400 to 700 nm": 20, "700 to 1350 nm": 4.9}, "mean_interband_ε2_from_800_to_2500_nm": 32}, "ground_state": {"method": "r²SCAN", "program": "dft", "energy_above_hull_meV_per_atom": 82, "magnetic_order": "none"}, "notes_on_the_results": {"notes": ["The mean ε₁ first rises through zero at 4.30 eV, but with an ε₂ of 6.3 that is too damped to count as a plasmon. The lowest zero that is sharp, or has little loss, is the plasmon at 15.86 eV.", "Up to 8 eV, the mean ε₂ of the transitions between bands has local peaks of 39 at 0.9 eV and 8.0 at 4.8 eV. It is already over 1 at 0.3 eV, the lowest energy that is looked at, so no onset is given. A clear window, in which it stays under 1 just above the plasmon, is looked for only where the plasmon lies under 5 eV.", "Between 0.5 and 5 eV, a small sphere of it in water absorbs with its most prominent peak at 4.20 eV, where its cross-section for each volume is 58 μm² per μm³ and ε is −0.57 + 6.5i. The sphere's plasmon needs ε₁ near −3.5 and a small ε₂."]}, "run_times": {"this_property": ["r²SCAN single point with independent-particle optics (4 atoms, 10×10×10 k-mesh, 57 bands, k·p interpolation between the k-points): 27 s on 4 vCPUs (AMD EPYC)."]}}